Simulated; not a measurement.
{"formula": "TaFeCoIn", "space_group": "F-43m", "property": "magnetocrystalline anisotropy and orbital moments", "method": {"name": "r²SCAN with spin–orbit coupling, in the projected form, by second variation, summed by tetrahedra", "program": "dft", "known_error": "On 20 ferromagnetic metals in our tests, given their measured structures and orders, it had the measured easy direction for 16 and the anisotropy constant within a factor of two for 10, but another order can reverse its sign. r²SCAN has no unique form for spins that can tilt. On 60 random magnets with small cells, in the DFT code but with smearing, older PAW data and coarser k-meshes, the spin–orbit part in its multicollinear form, which we trust less, differed from the projected form's by a median of 21%, and had the other sign for 6. In the projected form, second variation came within 10% of self-consistent runs for 56 of the 58 of those that had both."}, "notes": ["With so heavy an element, second variation can be a third off a self-consistent result.", "The anisotropy is for 0 K, and includes the dipolar energy. We haven't tested the orbital moments against measurements.", "The remaining notes are on the crystal's structure and ground state.", "r²SCAN puts the magnetic metals Cr, Fe and Co too low in energy beside many of their compounds, so one that has been made can seem unstable, most of all where that element is among its competing phases.", "r²SCAN can give a metal moments that are too large, or that the real one lacks, and can choose the wrong order."], "caution": "The crystal's structure or ground state is in some doubt; see the notes after the results.", "values": {"anisotropy_constant_MJ_per_m3": -1.14, "anisotropy_energy_meV_per_magnetic_atom": -0.21, "easy_plane_at_right_angles_to": "c", "direction_is_clear_of_the_k_point_error": true, "orbital_moments_μB": {"spins along c": {"Fe": 0.064, "Co": 0.086}, "spins along a": {"Fe": 0.063, "Co": 0.084}}}, "structure": {"cell": {"a": 6.161}, "sites": [["Ta", "4a", 0, 0, 0], ["Fe", "4c", 0.25, 0.25, 0.25], ["Co", "4d", 0.75, 0.75, 0.75], ["In", "4b", 0.5, 0.5, 0.5]], "relaxed_in": "r²SCAN", "starting_structure": "a calculated one from the Open Quantum Materials Database"}, "ground_state": {"method": "r²SCAN", "program": "dft", "energy_above_hull_meV_per_atom": 94, "magnetic_order": "antiferromagnetic"}, "notes_on_the_results": {"notes": ["In the calculated order, spins are opposed in 1/3 of the Co–Fe pairs at 3.08 Å and in 2/3 of the Co–Co pairs at 4.36 Å. The real crystal's pattern can be another.", "Spin–orbit coupling is added to the collinear state by second variation. In r²SCAN the spin moments within atomic spheres are Fe ±1.94, Co ±1.46 μB. The magnetic atoms are taken to be those of Fe and Co.", "The spins lie in the plane at right angles to c. Along c they cost 0.208 meV per magnetic atom more, so K = −1.14 MJ/m³, to within about 0.03 from the k-points and how they are summed. The order has less symmetry than the crystal, and this is for the domain whose spins are reversed by the shortest step along [011] and kept by that along [110].", "In meV per magnetic atom, the energy along a less that along c is made of −0.168 from spin–orbit coupling in second variation with smearing, −0.011 from removing the smearing and −0.030 from the dipolar fields between the atoms (without a sample's shape). Half the change in each element's spin–orbit energy is Ta −0.180, Fe −0.045, Co +0.006, In +0.064. That splits what two elements cause together equally between them, and would add up to the first part if second order were exact.", "Orbital moments are means over a site's atoms, projected on orthogonalised (Löwdin) atomic orbitals, in second variation, and positive where parallel to the atom's spin.", "The dipolar part is summed over the spin density of the run without spin–orbit coupling. It leaves out each atom's field on itself, taking an atom to be all the points that lie nearest to it. With touching spheres as the atoms, it would be −0.028 meV per magnetic atom, in place of −0.030.", "In its projected form, r²SCAN sees the spin density only along the direction that is being tested, so a tilt of the spins away from that direction has no exchange field.", "The finest k-mesh has 3,456 points. The directions' energies are summed on it by tetrahedra, which have no smearing but converge more slowly with the k-mesh. The density, the spin and orbital moments and the elements' shares have a Gaussian smearing of 0.1 eV. The PAW data and the cutoff, of 561 eV, are the defaults of the DFT code.", "The remaining notes are on the crystal's structure and ground state.", "In its magnetic order, a distortion strains the crystal by up to 2.0%, which is averaged out in the structure that is given."]}, "run_times": {"this_property": ["r²SCAN single point (8 atoms, 432 k-points, spin-polarised): 40 s on 4 vCPUs (Intel Xeon).", "NumPy and SciPy, dipolar sum over the spin density: 3 s on 4 vCPUs (Intel Xeon).", "r²SCAN single point with force-theorem magnetic anisotropy, continued from the converged state (8 atoms, 432 k-points, 3,456-point k-mesh for the non-self-consistent bands, spin-polarised): 5.3 min on 4 vCPUs (Intel Xeon).", "Together these used 24 vCPU-minutes."]}}